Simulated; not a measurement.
{"formula": "NbS2Br2", "space_group": "C2/m", "property": "effective masses", "method": {"name": "r²SCAN+rVV10 without spin–orbit coupling or phonons, as the bare bands' conductivity masses, averaged over each edge's carriers at 300 K", "program": "The DFT code and BoltzTraP2 26.3.1", "known_error": "In our tests against HSE06 with spin–orbit coupling, r²SCAN's mean masses were 8% off for the electrons of 12 semiconductors and 13% off for the holes of nine, which were mostly too light."}, "notes": ["The layers lie in the ab plane.", "A carrier's mass is the harmonic mean over directions.", "The distance to the next band is the least at one k-point, among the states within 0.1 eV of the edge.", "Coordinates of k are in the reciprocal axes of the conventional cell.", "The remaining notes are on the crystal's structure and ground state.", "The gap in r²SCAN+rVV10 is typically 20 to 30% too narrow, by our tests."], "structure": {"cell": {"a": 6.593, "b": 11.357, "c": 6.918, "beta": 110.16}, "sites": [["Nb", "4g", 0, 0.1256, 0], ["S", "4i", 0.1419, 0, 0.3131], ["S", "4i", 0.3261, 0, 0.1338], ["Br", "8j", 0.2302, 0.2036, 0.7635]], "relaxed_in": "r²SCAN+rVV10", "starting_structure": "a calculated one from the Materials Project"}, "values": {"electron_mass_mₑ": 1.3, "electron_masses_by_direction_mₑ": {"at 3° from a": 0.79, "along b": 1.4, "at 3° from the normal to the ab plane": 2.8}, "electron_mass_within_layers_mₑ": 1.0, "electron_density_of_states_mass_mₑ": 1.3, "effective_density_of_conduction_states_at_300_K_per_cm3": 3.9e+19, "conduction_bottom_at": "zone-boundary point k = (0, 1, 0.5)", "distance_to_the_next_conduction_band_eV": 0.49, "hole_mass_mₑ": 2.9, "hole_masses_by_direction_mₑ": {"along [101]": 1.4, "along b": 4.9, "at 4° from [10−1]": 10}, "hole_mass_within_layers_mₑ": 4.2, "hole_density_of_states_mass_mₑ": 4.8, "effective_density_of_valence_states_at_300_K_per_cm3": 2.7e+20, "valence_top_at": "near k = (0, 0.72, 0.5)", "distance_to_the_next_valence_band_eV": 0.73}, "ground_state": {"method": "r²SCAN+rVV10", "program": "dft", "energy_above_hull_meV_per_atom": 0, "magnetic_order": "none"}, "run_times": {"this_property": ["r²SCAN+rVV10 single point with band energies, 5 runs (10 atoms, 36 k-points): from 6 s (bands at 77 k-points) to 12 s (bands at 274 k-points) on 16 vCPUs (AMD EPYC), summing to 47 s.", "r²SCAN+rVV10 single point with band energies (10 atoms, 36 k-points, bands at 1 k-point): 7 s on 4 vCPUs (AMD EPYC).", "BoltzTraP2, band interpolation and Boltzmann transport (10 atoms, 3 bands, 570 irreducible k-points): 4 s on 4 vCPUs (AMD EPYC).", "Together these used 13 vCPU-minutes."]}}